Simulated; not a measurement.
{"material": "amorphous Sr₀.₈Mg₀.₂O₁ on GaN", "family": "amorphous insulators on GaN and silicon carbide", "design": {"channel": "GaN", "host": "Sr", "guest": "Mg", "share": 0.2, "nitrogen": 0}, "what": "one cell of amorphous Sr₀.₈Mg₀.₂O₁", "formula": "Mg11Sr44O55", "method": "Quenched from the melt with the learned potential PET-MAD, which also gave the vibrations, and relaxed with its cell in r²SCAN (our DFT code). The gap with vibrations is from one snapshot, so its difference from the gap at rest is noisy. A gap is at Γ. It passes over one filled level for every 20 anions, and up to as many empty ones that are spread over fewer than ten atoms. Our DFT code is version 0.2.0, and VASP is version 6.6.1, in our patched build r10. PET-MAD gives forces in two ways, as the gradient of its energy and by a quicker direct prediction, which needn't agree with it. This cell was quenched with the gradient, and the glasses in the method's own check against measurements with the direct forces. The optical permittivity is from r²SCAN in VASP.", "check_against_measurements": {"summary": "Barriers for holes were compared with 18 photoemission values from three groups, mostly of simple oxides on GaN. A change of insulator within one group's values was 0.63 eV off, against 1.03 eV for predicting no change, but among the metal oxides alone it was hardly better than predicting no change. Barriers for electrons failed the same check (1.6 eV off, no better than no change), and oxynitrides, the interface's own dipole and the other properties are unchecked.", "properties": {"barrier for holes": {"bar": "missed, with an error in a change of 0.63 eV, where 0.5 was allowed and predicting no change gives 1.03", "least_change_taken_as_resolved": "0.65 eV"}}, "failed": {"barrier for electrons": "an error in a change of 1.63 eV, against a bar of 0.50 and 1.60 for predicting no change"}}, "known_limit": "Against 12 measured cases on GaN and SiC, ten of this method's conduction edges were within about 0.8 eV, as often high as low. MgO's was about 3 eV too low, and that of an oxide of Al and Ti 1.5 eV too high. So a change in the barrier for electrons between insulators was no better than predicting none.", "caveats": ["By our own rule, a cell is partly crystallised if its cations' strongest Bragg peak is over half a perfect crystal's. Glassy ones have 0.15 to 0.4 of it, and some lie between.", "The hybrid's gaps of these glasses can miss those of real films by about 2 eV either way. Silica's is 9.9 eV against a measured 8.9 (Afanas'ev and Stesmans, 2000), and MgO's barriers on GaN are 2.3 eV for holes and 0.1 for electrons, against a measured 1.2 and 2.8 (Supardan and colleagues, 2019)."], "quench_ps": 13.8, "partly_crystallised": false, "density_g_cm3": 4.273, "optical_permittivity_zz": 3.355, "gap_ev": {"r2scan": 2.613, "hse06": 3.544, "dielectric_dependent_pbe0": 4.666, "dielectric_dependent_pbe0_with_vibrations": 4.631}, "cations": {"Mg": {"anions_around": 4.0, "median_bond_angstrom": 2.005}, "Sr": {"anions_around": 5.318, "median_bond_angstrom": 2.532}}, "largest_force_left_ev_angstrom": 0.048, "structure_from_learned_potential": {"lattice_angstrom": [[12.5, 0.0, 0.0], [0.0, 12.5, 0.0], [0.0, 0.0, 12.5]], "sites_fractional": [["Mg", 0.5641, 0.6558, 0.786], ["Sr", 0.411, 0.094, 0.0148], ["O", 0.3751, 0.1768, 0.5854], ["Sr", 0.9833, 0.5091, 0.7367], ["O", 0.6815, 0.6193, 0.8766], ["Sr", 0.7921, 0.1103, 0.3066], ["O", 0.9938, 0.8857, 0.6757], ["O", 0.865, 0.6645, 0.6867], ["Sr", 0.5001, 0.9227, 0.3492], ["O", 0.8101, 0.6551, 0.226], ["Sr", 0.5561, 0.1336, 0.512], ["O", 0.6175, 0.3157, 0.8678], ["Sr", 0.8404, 0.2847, 0.5603], ["Sr", 0.3197, 0.5736, 0.7306], ["O", 0.3233, 0.8891, 0.0135], ["Sr", 0.4614, 0.5622, 0.4913], ["Sr", 0.7616, 0.4558, 0.9057], ["Sr", 0.2428, 0.2469, 0.1876], ["Sr", 0.075, 0.1165, 0.3924], ["Sr", 0.6564, 0.9155, 0.8162], ["Sr", 0.0193, 0.5221, 0.0458], ["O", 0.6274, 0.4602, 0.084], ["Sr", 0.7477, 0.4787, 0.2255], ["Sr", 0.9637, 0.6251, 0.3498], ["O", 0.343, 0.4951, 0.3453], ["Sr", 0.7053, 0.6604, 0.5772], ["O", 0.2662, 0.1468, 0.3529], ["Mg", 0.4339, 0.8814, 0.1237], ["O", 0.362, 0.9429, 0.4858], ["Sr", 0.2366, 0.8171, 0.3959], ["O", 0.6611, 0.0026, 0.4133], ["O", 0.8739, 0.1199, 0.671], ["Sr", 0.7155, 0.794, 0.317], ["Sr", 0.5087, 0.3736, 0.6974], ["Sr", 0.1856, 0.8257, 0.6387], ["O", 0.8476, 0.3653, 0.7401], ["Mg", 0.2703, 0.0203, 0.2348], ["Mg", 0.8115, 0.6956, 0.8349], ["O", 0.4436, 0.6873, 0.8865], ["O", 0.0725, 0.0901, 0.7925], ["O", 0.6015, 0.4896, 0.3653], ["Sr", 0.4609, 0.8148, 0.5945], ["Mg", 0.0154, 0.0432, 0.6447], ["O", 0.4264, 0.2599, 0.1239], ["O", 0.4109, 0.5699, 0.1107], ["Sr", 0.2093, 0.5346, 0.214], ["Mg", 0.6445, 0.3465, 0.4148], ["O", 0.3169, 0.6972, 0.5395], ["Sr", 0.9543, 0.2335, 0.8315], ["O", 0.6521, 0.1278, 0.1607], ["Mg", 0.2893, 0.077, 0.4969], ["Mg", 0.9486, 0.7582, 0.5912], ["O", 0.6461, 0.2954, 0.5683], ["Sr", 0.9639, 0.8793, 0.3616], ["O", 0.1899, 0.6326, 0.9904], ["O", 0.1358, 0.6386, 0.6996], ["Sr", 0.3476, 0.3143, 0.4435], ["O", 0.9286, 0.6107, 0.9067], ["O", 0.1421, 0.386, 0.112], ["O", 0.0519, 0.884, 0.984], ["O", 0.9758, 0.1665, 0.2394], ["Sr", 0.484, 0.4204, 0.2284], ["Sr", 0.2054, 0.2221, 0.6978], ["O", 0.8331, 0.7802, 0.4775], ["Sr", 0.7785, 0.9652, 0.5622], ["O", 0.3181, 0.1696, 0.8569], ["Sr", 0.1844, 0.5558, 0.5103], ["O", 0.8677, 0.3925, 0.0772], ["Sr", 0.0223, 0.0254, 0.1289], ["Sr", 0.7116, 0.1888, 0.7616], ["O", 0.3272, 0.8878, 0.7628], ["Sr", 0.4599, 0.6713, 0.2702], ["Sr", 0.221, 0.339, 0.9332], ["O", 0.1329, 0.9489, 0.2822], ["O", 0.5701, 0.8106, 0.1713], ["Sr", 0.7315, 0.2481, 0.0434], ["O", 0.0559, 0.6703, 0.1912], ["Mg", 0.4053, 0.8402, 0.8925], ["Mg", 0.5137, 0.165, 0.2245], ["O", 0.9151, 0.0365, 0.4521], ["Sr", 0.0809, 0.7234, 0.8634], ["O", 0.3526, 0.4632, 0.8821], ["Sr", 0.1985, 0.0053, 0.9096], ["O", 0.6047, 0.0474, 0.6824], ["O", 0.6187, 0.7774, 0.7007], ["O", 0.0686, 0.7407, 0.4761], ["O", 0.5288, 0.5603, 0.67], ["Sr", 0.4181, 0.0575, 0.7341], ["O", 0.7943, 0.3207, 0.3625], ["O", 0.1497, 0.0794, 0.5678], ["Sr", 0.1868, 0.7935, 0.11], ["O", 0.523, 0.2574, 0.3542], ["O", 0.2128, 0.0884, 0.0967], ["O", 0.3298, 0.4327, 0.5939], ["O", 0.0743, 0.4711, 0.3636], ["Sr", 0.9237, 0.9642, 0.8525], ["O", 0.0974, 0.3562, 0.7973], ["O", 0.8004, 0.1071, 0.9259], ["Mg", 0.3402, 0.5948, 0.9737], ["O", 0.4291, 0.0272, 0.2005], ["O", 0.5536, 0.7427, 0.4325], ["Sr", 0.8972, 0.7616, 0.086], ["O", 0.7986, 0.8308, 0.9218], ["Sr", 0.4877, 0.3818, 0.9824], ["O", 0.3412, 0.8147, 0.2408], ["Sr", 0.9702, 0.3456, 0.2401], ["O", 0.8493, 0.9187, 0.1981], ["Sr", 0.5872, 0.6532, 0.0372], ["Sr", 0.6932, 0.9612, 0.0723], ["O", 0.525, 0.9421, 0.9459]]}, "structure_after_r2scan": {"lattice_angstrom": [[12.539, -0.082, 0.058], [-0.082, 12.425, -0.237], [0.058, -0.237, 12.483]], "sites_fractional": [["Mg", 0.5655, 0.6585, 0.7828], ["Sr", 0.4059, 0.0884, 0.0237], ["O", 0.3758, 0.1811, 0.5957], ["Sr", 0.9806, 0.5062, 0.7329], ["O", 0.6801, 0.6133, 0.871], ["Sr", 0.7927, 0.1127, 0.3038], ["O", 0.996, 0.8827, 0.682], ["O", 0.8629, 0.6589, 0.6789], ["Sr", 0.5025, 0.9191, 0.3514], ["O", 0.8063, 0.6571, 0.2223], ["Sr", 0.5523, 0.1332, 0.5126], ["O", 0.6149, 0.3125, 0.87], ["Sr", 0.8418, 0.274, 0.5598], ["Sr", 0.316, 0.5809, 0.7298], ["O", 0.3276, 0.8892, 0.0169], ["Sr", 0.4565, 0.5654, 0.4916], ["Sr", 0.7601, 0.4521, 0.9048], ["Sr", 0.2377, 0.2548, 0.1941], ["Sr", 0.0732, 0.1257, 0.4024], ["Sr", 0.665, 0.9236, 0.8092], ["Sr", 0.0239, 0.5161, 0.0324], ["O", 0.6302, 0.4552, 0.0861], ["Sr", 0.75, 0.4772, 0.2262], ["Sr", 0.9643, 0.6298, 0.3421], ["O", 0.3453, 0.4888, 0.3417], ["Sr", 0.7027, 0.6583, 0.5674], ["O", 0.2636, 0.1528, 0.3619], ["Mg", 0.4228, 0.8704, 0.1353], ["O", 0.3645, 0.9463, 0.4845], ["Sr", 0.2386, 0.8184, 0.3943], ["O", 0.6621, 0.0033, 0.4079], ["O", 0.8753, 0.1135, 0.6773], ["Sr", 0.7171, 0.7995, 0.3153], ["Sr", 0.4983, 0.3791, 0.7052], ["Sr", 0.1853, 0.8281, 0.6369], ["O", 0.8484, 0.3586, 0.7415], ["Mg", 0.2664, 0.0318, 0.2433], ["Mg", 0.8089, 0.6922, 0.8296], ["O", 0.4484, 0.6929, 0.8881], ["O", 0.0724, 0.0921, 0.8031], ["O", 0.6064, 0.4907, 0.3718], ["Sr", 0.4627, 0.8218, 0.5966], ["Mg", 0.017, 0.0409, 0.656], ["O", 0.4253, 0.2549, 0.133], ["O", 0.4144, 0.5562, 0.103], ["Sr", 0.2154, 0.5413, 0.2115], ["Mg", 0.6485, 0.3475, 0.4208], ["O", 0.3163, 0.702, 0.5398], ["Sr", 0.9512, 0.2349, 0.8419], ["O", 0.6485, 0.1249, 0.1609], ["Mg", 0.2897, 0.079, 0.5043], ["Mg", 0.9472, 0.7573, 0.5895], ["O", 0.6504, 0.2909, 0.5711], ["Sr", 0.9652, 0.8855, 0.3642], ["O", 0.1964, 0.6282, 0.9752], ["O", 0.132, 0.6388, 0.6923], ["Sr", 0.3514, 0.314, 0.4482], ["O", 0.9264, 0.6116, 0.9027], ["O", 0.1457, 0.3902, 0.11], ["O", 0.0521, 0.8831, 0.984], ["O", 0.9877, 0.1716, 0.2441], ["Sr", 0.4895, 0.4133, 0.2336], ["Sr", 0.206, 0.22, 0.7086], ["O", 0.8344, 0.7834, 0.4749], ["Sr", 0.7749, 0.9677, 0.5585], ["O", 0.3163, 0.1735, 0.8676], ["Sr", 0.1825, 0.5584, 0.5069], ["O", 0.87, 0.3863, 0.0706], ["Sr", 0.0261, 0.0242, 0.1342], ["Sr", 0.7101, 0.1907, 0.7574], ["O", 0.3244, 0.8911, 0.7643], ["Sr", 0.4675, 0.6615, 0.2672], ["Sr", 0.2267, 0.3485, 0.9336], ["O", 0.1352, 0.9501, 0.2868], ["O", 0.5663, 0.8103, 0.1673], ["Sr", 0.7226, 0.2461, 0.0417], ["O", 0.0527, 0.6653, 0.1779], ["Mg", 0.408, 0.8455, 0.89], ["Mg", 0.5122, 0.1602, 0.2302], ["O", 0.9089, 0.047, 0.4486], ["Sr", 0.08, 0.7232, 0.8587], ["O", 0.3676, 0.4609, 0.8685], ["Sr", 0.1988, 0.0059, 0.9122], ["O", 0.6073, 0.0431, 0.672], ["O", 0.6215, 0.7775, 0.6973], ["O", 0.0687, 0.7449, 0.4719], ["O", 0.5243, 0.5623, 0.6658], ["Sr", 0.4269, 0.0614, 0.7477], ["O", 0.7968, 0.322, 0.3629], ["O", 0.1482, 0.0771, 0.5738], ["Sr", 0.1848, 0.7902, 0.1042], ["O", 0.5251, 0.2573, 0.3592], ["O", 0.2128, 0.0892, 0.1042], ["O", 0.3226, 0.4394, 0.5926], ["O", 0.0746, 0.4782, 0.3568], ["Sr", 0.9229, 0.9627, 0.8583], ["O", 0.0939, 0.3607, 0.8077], ["O", 0.7928, 0.1021, 0.9254], ["Mg", 0.3485, 0.5941, 0.9678], ["O", 0.423, 0.0196, 0.2104], ["O", 0.5534, 0.745, 0.4303], ["Sr", 0.895, 0.7577, 0.0812], ["O", 0.7943, 0.8289, 0.9225], ["Sr", 0.4836, 0.3768, 0.9874], ["O", 0.3348, 0.7852, 0.2366], ["Sr", 0.9717, 0.3501, 0.2361], ["O", 0.8502, 0.9207, 0.1982], ["Sr", 0.5897, 0.6483, 0.034], ["Sr", 0.6918, 0.9584, 0.0693], ["O", 0.5192, 0.9637, 0.915]]}, "run_times": ["r²SCAN and HSE06 on the channel's crystal in our DFT code (4 atoms): 11 s on 16 vCPUs (Intel Xeon).", "melt and quench of the insulator on the channel with PET-MAD, 10 runs (287 atoms): 663 to 1,899 s each on 16 vCPUs (AMD EPYC, Intel Xeon).", "r²SCAN relaxation of the stack in our DFT code, 10 runs (377 atoms): 468 to 1,275 s each on 16 vCPUs (AMD EPYC, Intel Xeon).", "melt, quench and vibrations of the glass with PET-MAD, on its energy's gradient, 6 runs (110 atoms): 3,801 to 3,908 s each on 4 vCPUs (AMD EPYC).", "r²SCAN relaxation of the glass in our DFT code, 6 runs (110 atoms): 100 to 618 s each on 16 vCPUs (AMD EPYC, Intel Xeon).", "levels of the glass in our DFT code, once with HSE06 and twice with dielectric-dependent PBE0, 6 runs (110 atoms): 324 to 875 s each on 16 vCPUs (AMD EPYC, Intel Xeon)."]}